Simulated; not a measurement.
{"series": "Ions by the loss of Cl from M(vinyl)Cl, in the gas", "what_changes": "the central atom, M", "about": "These values are gathered from the members' own records, and the series may have further members that aren't given here. A pair of members is compared in the methods that have both. The methods disagree on it if two put it in opposite orders, each by more than any stated margin, and it's otherwise too close to tell if one is within that margin. Signs are counted likewise. A percentage is null where the mean size is within the margin. Agreement between methods doesn't show that they're right.", "quantities": [{"quantity": "the threshold at 0 K of dissociative attachment, with the electron on what is lost, in eV", "methods_and_checks": ["A threshold is the least energy that an electron has to bring for the parts at rest, with no barrier or resonance calculated, and a negative one means that the step gives out energy. Single points in PySCF, in a triple-zeta basis with diffuse functions (quadruple zeta for CCSD(T)), on ωB97X-D3(BJ) structures, with a shared spin–orbit shift and, unless the value is vertical, zero-point energy. A member may never have been made. Each ion has the lowest form that any start reached. Other isomers weren't searched for, and may lie lower. Thresholds of attachment aren't checked against measurements."], "members": [{"member": "e⁻ + Mg(vinyl)Cl → Mg(vinyl) + Cl⁻", "ωB97M-V": 1.37, "PBE0-D3(BJ)": 1.22, "r²SCAN-D4": 1.25, "B2GP-PLYP-D3(BJ)": 1.31, "CCSD(T)": 1.38}, {"member": "e⁻ + Al(vinyl)Cl → Al(vinyl) + Cl⁻", "ωB97M-V": -0.13, "PBE0-D3(BJ)": 0.17, "r²SCAN-D4": 0.33, "B2GP-PLYP-D3(BJ)": 0.07, "CCSD(T)": -0.01}, {"member": "e⁻ + Si(vinyl)Cl → Si(vinyl) + Cl⁻", "ωB97M-V": 1.02, "PBE0-D3(BJ)": 0.94, "r²SCAN-D4": 0.86, "B2GP-PLYP-D3(BJ)": 1.0, "CCSD(T)": 0.97}, {"member": "e⁻ + Se(vinyl)Cl → Se(vinyl) + Cl⁻", "ωB97M-V": -1.06, "PBE0-D3(BJ)": -0.95, "r²SCAN-D4": -1.03, "B2GP-PLYP-D3(BJ)": -1.02, "CCSD(T)": -1.01}, {"member": "e⁻ + Te(vinyl)Cl → Te(vinyl) + Cl⁻", "ωB97M-V": -1.01, "PBE0-D3(BJ)": -0.9, "r²SCAN-D4": -0.97, "B2GP-PLYP-D3(BJ)": -0.96, "CCSD(T)": -0.95}], "agreement": {"margin": 0.05, "all methods": {"on_each_member's_sign": {"agree": 4, "disagree": 1}, "on_each_pair's_order": {"agree": 9, "disagree": 0, "too_close_to_tell": 1}}, "PBE0-D3(BJ) against ωB97M-V": {"on_each_member's_sign": {"agree": 4, "disagree": 1}, "on_each_pair's_order": {"agree": 9, "disagree": 0, "too_close_to_tell": 1}, "mean_difference": 0.058, "mean_absolute_difference_as_percent_of_the_mean_size": 16.3, "mean_absolute_difference_in_changes_between_members_as_percent_of_their_mean_size": 15.8}, "r²SCAN-D4 against ωB97M-V": {"on_each_member's_sign": {"agree": 4, "disagree": 1}, "on_each_pair's_order": {"agree": 9, "disagree": 0, "too_close_to_tell": 1}, "mean_difference": 0.05, "mean_absolute_difference_as_percent_of_the_mean_size": 17.6, "mean_absolute_difference_in_changes_between_members_as_percent_of_their_mean_size": 20.3}, "B2GP-PLYP-D3(BJ) against ωB97M-V": {"on_each_member's_sign": {"agree": 4, "disagree": 1}, "on_each_pair's_order": {"agree": 9, "disagree": 0, "too_close_to_tell": 1}, "mean_difference": 0.042, "mean_absolute_difference_as_percent_of_the_mean_size": 8.1, "mean_absolute_difference_in_changes_between_members_as_percent_of_their_mean_size": 8.6}, "CCSD(T) against ωB97M-V": {"on_each_member's_sign": {"agree": 4, "disagree": 0, "too_close_to_tell": 1}, "on_each_pair's_order": {"agree": 9, "disagree": 0, "too_close_to_tell": 1}, "mean_difference": 0.038, "mean_absolute_difference_as_percent_of_the_mean_size": 6.3, "mean_absolute_difference_in_changes_between_members_as_percent_of_their_mean_size": 5.7}}}, {"quantity": "the threshold at 0 K of dissociative ionisation, in eV", "methods_and_checks": ["A threshold is the least energy that an electron has to bring for the parts at rest, with no barrier or resonance calculated, and a negative one means that the step gives out energy. Single points in PySCF, in a triple-zeta basis with diffuse functions (quadruple zeta for CCSD(T)), on ωB97X-D3(BJ) structures, with a shared spin–orbit shift and, unless the value is vertical, zero-point energy. A member may never have been made. Each ion has the lowest form that any start reached. Other isomers weren't searched for, and may lie lower. The check that follows covers only the members that are marked as within it. On 16 measured thresholds of dissociative ionisation (of halomethanes, three hydrides and three carbonyls), ωB97M-V is off by a mean of 0.25 eV (2.1%), which passes the limit of 3% that was set beforehand, as do its trends."], "members": [{"member": "e⁻ + Mg(vinyl)Cl → Mg(vinyl)⁺ + Cl + 2 e⁻", "ωB97M-V": 11.57, "PBE0-D3(BJ)": 11.52, "r²SCAN-D4": 11.61, "B2GP-PLYP-D3(BJ)": 11.5, "CCSD(T)": 11.59}, {"member": "e⁻ + Al(vinyl)Cl → Al(vinyl)⁺ + Cl + 2 e⁻", "ωB97M-V": 11.26, "PBE0-D3(BJ)": 11.38, "r²SCAN-D4": 11.5, "B2GP-PLYP-D3(BJ)": 11.31, "CCSD(T)": 11.43}, {"member": "e⁻ + Si(vinyl)Cl → Si(vinyl)⁺ + Cl + 2 e⁻", "ωB97M-V": 11.18, "PBE0-D3(BJ)": 11.32, "r²SCAN-D4": 11.4, "B2GP-PLYP-D3(BJ)": 11.24, "CCSD(T)": 11.3}, {"member": "e⁻ + Se(vinyl)Cl → Se(vinyl)⁺ (rearranged) + Cl + 2 e⁻", "note": "Se(vinyl)⁺ has 1 new Se–C contact at a bonding distance (2.01 Å). So this value isn't comparable with an intact ion's. The triplet of Se(vinyl)⁺ lies too close to its singlet to be sure of its spin.", "ωB97M-V": 11.08, "PBE0-D3(BJ)": 11.06, "r²SCAN-D4": 11.03, "B2GP-PLYP-D3(BJ)": 10.93, "CCSD(T)": 10.96}, {"member": "e⁻ + Te(vinyl)Cl → Te(vinyl)⁺ + Cl + 2 e⁻", "ωB97M-V": 10.84, "PBE0-D3(BJ)": 10.83, "r²SCAN-D4": 10.78, "B2GP-PLYP-D3(BJ)": 10.75, "CCSD(T)": 10.84}], "agreement": {"margin": 0.05, "all methods": {"on_each_member's_sign": {"agree": 5, "disagree": 0}, "on_each_pair's_order": {"agree": 10, "disagree": 0}}, "PBE0-D3(BJ) against ωB97M-V": {"on_each_member's_sign": {"agree": 5, "disagree": 0}, "on_each_pair's_order": {"agree": 10, "disagree": 0}, "mean_difference": 0.036, "mean_absolute_difference_as_percent_of_the_mean_size": 0.6, "mean_absolute_difference_in_changes_between_members_as_percent_of_their_mean_size": 31.7}, "r²SCAN-D4 against ωB97M-V": {"on_each_member's_sign": {"agree": 5, "disagree": 0}, "on_each_pair's_order": {"agree": 10, "disagree": 0}, "mean_difference": 0.078, "mean_absolute_difference_as_percent_of_the_mean_size": 1.1, "mean_absolute_difference_in_changes_between_members_as_percent_of_their_mean_size": 53.0}, "B2GP-PLYP-D3(BJ) against ωB97M-V": {"on_each_member's_sign": {"agree": 5, "disagree": 0}, "on_each_pair's_order": {"agree": 10, "disagree": 0}, "mean_difference": -0.04, "mean_absolute_difference_as_percent_of_the_mean_size": 0.8, "mean_absolute_difference_in_changes_between_members_as_percent_of_their_mean_size": 34.1}, "CCSD(T) against ωB97M-V": {"on_each_member's_sign": {"agree": 5, "disagree": 0}, "on_each_pair's_order": {"agree": 10, "disagree": 0}, "mean_difference": 0.038, "mean_absolute_difference_as_percent_of_the_mean_size": 0.8, "mean_absolute_difference_in_changes_between_members_as_percent_of_their_mean_size": 42.7}}}, {"quantity": "the threshold at 0 K of dissociative attachment, with the electron on what remains, in eV", "methods_and_checks": ["A threshold is the least energy that an electron has to bring for the parts at rest, with no barrier or resonance calculated, and a negative one means that the step gives out energy. Single points in PySCF, in a triple-zeta basis with diffuse functions (quadruple zeta for CCSD(T)), on ωB97X-D3(BJ) structures, with a shared spin–orbit shift and, unless the value is vertical, zero-point energy. A member may never have been made. Each ion has the lowest form that any start reached. Other isomers weren't searched for, and may lie lower. Thresholds of attachment aren't checked against measurements."], "members": [{"member": "e⁻ + Mg(vinyl)Cl → Mg(vinyl)⁻ + Cl", "ωB97M-V": 3.95, "PBE0-D3(BJ)": 3.82, "r²SCAN-D4": 3.96, "B2GP-PLYP-D3(BJ)": 3.92, "CCSD(T)": 3.85}, {"member": "e⁻ + Al(vinyl)Cl → Al(vinyl)⁻ + Cl", "ωB97M-V": 3.47, "PBE0-D3(BJ)": 3.41, "r²SCAN-D4": 3.49, "B2GP-PLYP-D3(BJ)": 3.51, "CCSD(T)": 3.38}, {"member": "e⁻ + Si(vinyl)Cl → Si(vinyl)⁻ + Cl", "ωB97M-V": 3.64, "PBE0-D3(BJ)": 3.28, "r²SCAN-D4": 3.16, "B2GP-PLYP-D3(BJ)": 3.47, "CCSD(T)": 3.39}, {"member": "e⁻ + Se(vinyl)Cl → Se(vinyl)⁻ + Cl", "ωB97M-V": 0.52, "PBE0-D3(BJ)": 0.57, "r²SCAN-D4": 0.52, "B2GP-PLYP-D3(BJ)": 0.44, "CCSD(T)": 0.43}, {"member": "e⁻ + Te(vinyl)Cl → Te(vinyl)⁻ + Cl", "ωB97M-V": 0.69, "PBE0-D3(BJ)": 0.73, "r²SCAN-D4": 0.7, "B2GP-PLYP-D3(BJ)": 0.65, "CCSD(T)": 0.62}], "agreement": {"margin": 0.05, "all methods": {"on_each_member's_sign": {"agree": 5, "disagree": 0}, "on_each_pair's_order": {"agree": 9, "disagree": 1}}, "PBE0-D3(BJ) against ωB97M-V": {"on_each_member's_sign": {"agree": 5, "disagree": 0}, "on_each_pair's_order": {"agree": 9, "disagree": 1}, "mean_difference": -0.092, "mean_absolute_difference_as_percent_of_the_mean_size": 5.2, "mean_absolute_difference_in_changes_between_members_as_percent_of_their_mean_size": 10.1}, "r²SCAN-D4 against ωB97M-V": {"on_each_member's_sign": {"agree": 5, "disagree": 0}, "on_each_pair's_order": {"agree": 9, "disagree": 1}, "mean_difference": -0.088, "mean_absolute_difference_as_percent_of_the_mean_size": 4.2, "mean_absolute_difference_in_changes_between_members_as_percent_of_their_mean_size": 10.3}, "B2GP-PLYP-D3(BJ) against ωB97M-V": {"on_each_member's_sign": {"agree": 5, "disagree": 0}, "on_each_pair's_order": {"agree": 9, "disagree": 0, "too_close_to_tell": 1}, "mean_difference": -0.056, "mean_absolute_difference_as_percent_of_the_mean_size": 2.9, "mean_absolute_difference_in_changes_between_members_as_percent_of_their_mean_size": 4.8}, "CCSD(T) against ωB97M-V": {"on_each_member's_sign": {"agree": 5, "disagree": 0}, "on_each_pair's_order": {"agree": 9, "disagree": 0, "too_close_to_tell": 1}, "mean_difference": -0.12, "mean_absolute_difference_as_percent_of_the_mean_size": 4.9, "mean_absolute_difference_in_changes_between_members_as_percent_of_their_mean_size": 3.8}}}]}